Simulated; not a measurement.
{"formula": "PdSnTe", "space_group": "Pca2_1", "property": "optical response and colour of a metal", "method": {"name": "r²SCAN", "program": "dft", "known_error": "In our tests on 21 metals, its reflectance near 633 nm missed the measured one by 4 percentage points in the median, but by 19 to 28 in copper, TiN and AuAl₂, and in an earlier test by 38 in VN."}, "notes": ["The spectrum is that of independent particles, without local fields or spin–orbit coupling. The free electrons' damping isn't calculated, but taken as 0.1 eV. The transitions between bands are smeared by 0.1 eV, and their lifetimes, which would smooth peaks and dips, are left out.", "A reflectance is a flat surface's at normal incidence, and the colour is that of its mirror reflection in daylight. They and ε are means over polarisations. The film is free-standing and has that mean ε, and the sunlight is AM1.5G. The sphere is far smaller than the wavelength, and a value for a range is a mean over photon energy.", "The lowest plasmon is taken as the first energy at which ε₁ rises through zero with an ε₂ under 2, or under 5 if that zero is sharp. The strongest peak of energy loss can lie far higher. Over 8 eV ε₁ often grazes zero, so the plasmon can be many eV wide, and another zero could have counted. Its energy hasn't been tested against measurement."], "values": {"unscreened_plasma_energy_of_free_electrons_eV": 1.59, "least_unscreened_plasma_energy_over_polarisations_eV": 1.44, "polarisation_of_plasmon_and_onset": "along b", "lowest_plasmon_eV": 15.67, "interband_onset_eV": null, "reflectance_percent": {"450 nm": 58, "550 nm": 58, "633 nm": 59, "650 nm": 59}, "permittivity_at_633_nm": {"ε1": 5.0, "ε2": 33}, "interband_ε2": {"0.5 eV": 14, "0.75 eV": 25, "1 eV": 29, "1.25 eV": 30, "1.5 eV": 34, "2 eV": 32, "3 eV": 19, "5 eV": 6.4}, "colour_CIELAB": {"L*": 81, "a*": 1, "b*": 0, "C*": 1}, "sunlight_absorbed_by_an_opaque_piece_percent": 42, "daylight_through_a_10_nm_film_percent": 15, "width_of_hyperbolic_range_eV": 0.0, "absorption_of_a_small_sphere_in_water_um2_per_um3": {"400 to 700 nm": 11, "700 to 1350 nm": 2.7}, "mean_interband_ε2_from_800_to_2500_nm": 27}, "structure": {"cell": {"a": 6.568, "b": 6.582, "c": 6.558}, "sites": [["Pd", "4a", 0.0048, 0.2461, 0], ["Sn", "4a", 0.1276, 0.1202, 0.3708], ["Te", "4a", 0.1281, 0.6293, 0.1264]], "relaxed_in": "r²SCAN", "starting_structure": "a calculated one from the Alexandria database"}, "ground_state": {"method": "r²SCAN", "program": "dft", "energy_above_hull_meV_per_atom": 20, "magnetic_order": "none"}, "notes_on_the_results": {"notes": ["The free electrons' plasma energy is 1.59 eV (1.6 along a, 1.7 along b and 1.4 along c). The plasmon is given for light polarised along b, where the crystal conducts best. That polarisation's ε₁ first rises through zero at 0.24 eV, but with an ε₂ of 38 that is too damped to count as a plasmon. The lowest zero that is sharp, or has little loss, is the plasmon at 15.67 eV.", "Up to 8 eV, the mean ε₂ of the transitions between bands has a local peak of 37 at 1.6 eV. For light polarised along b, the ε₂ of the transitions between bands is already over 1 at 0.3 eV, the lowest energy that is looked at, so no onset is given. A clear window, in which it stays under 1 just above the plasmon, is looked for only where the plasmon lies under 5 eV.", "At 633 nm, depending on the polarisation, it reflects 57% along a, 61% along b and 59% along c, a contrast of 4 points.", "The absorption of a small sphere of it in water has no strong, clear peak between 0.5 and 5 eV, but rises to 83 μm² per μm³ by 5 eV. The sphere's plasmon needs ε₁ near −3.5 and a small ε₂.", "From 2.04 eV to 2.53 eV, ε₁ is negative for one polarisation and positive for another. But to count as hyperbolic it has to be larger in size than ε₂ in both, and no such range is 0.05 eV wide. Within that stretch it comes nearest at 2.36 eV, where ε is 5.0 + 28i along a, −2.6 + 23i along b and −0.36 + 27i along c.", "The remaining notes are on the crystal's structure and ground state.", "The crystal lies 20 meV per atom above another structure of this formula, one from the Materials Project in space group Pbca."]}, "run_times": {"this_property": ["r²SCAN single point with independent-particle optics (12 atoms, 200 k-points, 100-point k-mesh for the optics, 198 bands, k·p interpolation between the k-points): 3.4 min on 4 vCPUs (Intel Xeon)."]}}